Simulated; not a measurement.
{"formula": "Na2RuH2F8", "space_group": "C2/m", "property": "Mössbauer parameters", "of": {"nucleus": "99Ru"}, "method": {"name": "r²SCAN", "program": "dft", "known_error": "In our tests its isomer shifts missed 11 measured ones by 0.06 mm/s on average, of a range of 1.9."}, "notes": ["The parameters are for atoms at rest. Velocities are for the γ ray of 89.4 keV. The coupling is eQVzz, for the excited level's tabulated quadrupole moment Q of +231 mb (Stone, IAEA, INDC(NDS)-0833, 2021).", "The hyperfine field rests on the calculated magnetic order, leaves out its orbital and dipolar parts, which can be as large, and isn't given as a value. In our tests on two oxides, with parallel spins, it was 0.9 and 2.9 times the measured one.", "The isomer shift is against Ru metal, from the density at the nucleus by a straight line that is fitted to the measured shifts of 11 sites. Four of those are complex ions, which we calculated in salts of our own choice. We haven't compared this nucleus's calculated couplings with measured ones.", "The gradients are those of the magnetic state, whose order, uneven filling of the orbitals or slight distortion can give a site a gradient or an asymmetry that the structure's symmetry forbids.", "The gradient at Ru depends on how its open d shell is filled, which spin–orbit coupling, left out here, can change. In our tests on four salts of Fe with nearly degenerate d orbitals, the splittings were mostly 1.6 to 3 times too large.", "The remaining notes are on the crystal's structure and ground state.", "r²SCAN can choose the wrong magnetic order, or give one to a crystal that really has none."], "caution": "The crystal's structure or ground state is in some doubt; see the notes after the results.", "structure": {"cell": {"a": 7.397, "b": 8.005, "c": 5.46, "beta": 114.35}, "sites": [["Na", "4g", 0, 0.2647, 0], ["Ru", "2c", 0, 0, 0.5], ["H", "4i", 0.3525, 0, 0.2766], ["F", "4i", 0.1447, 0, 0.2693], ["F", "4i", 0.4672, 0, 0.2361], ["F", "8j", 0.1671, 0.1661, 0.7379]], "relaxed_in": "r²SCAN", "starting_structure": "a guess, made by putting other elements into another crystal's structure, and relaxing or resizing it with learned potentials"}, "values": {"sites": {"Ru": {"isomer_shift_mm_per_s": -0.34, "quadrupole_coupling_mm_per_s": 1.74, "Vzz_1e21_V_per_m2": 22.5, "asymmetry": 0.41, "Vzz_axis": "at 44° to its shortest bond (to F)", "contact_hyperfine_field_T": null}}}, "ground_state": {"method": "r²SCAN", "program": "dft", "energy_above_hull_meV_per_atom": 0, "magnetic_order": "antiferromagnetic", "kind_of_order_is_decided_in_this_method": false}, "notes_on_the_results": {"notes": ["At Ru the calculation gives a contact hyperfine field of size 41.7 T.", "By Löwdin's projections, Ru's d orbitals hold 5.84 electrons, and dxy + dx²−y² − (dxz + dyz)/2 − dz² is +0.68, with z along the axis of Vzz. These counts move charge from anions to cations, so they compare only between sites with like neighbours, and to about 0.03 electron. A positive imbalance makes Vzz more positive, but uneven p orbitals, which aren't counted, often outweigh it.", "The remaining notes are on the crystal's structure and ground state.", "The magnetic order is undecided, since the lowest states are too close to rank with confidence.", "The gap depends on the order: in r²SCAN and on the same k-points, another state, with a net moment of 2.0 μB per formula unit, has a gap that is 0.08 eV narrower.", "Without a U, the gap in r²SCAN of a compound with moments on an open d shell can be several times too narrow.", "The ground state leaves out spin–orbit coupling, which is strong on Ru, and can change or remove the moments, and with them the order and any gap."]}, "run_times": {"this_property": ["r²SCAN single point with electric field gradients (26 atoms, 147 k-points, spin-polarised): 58 s on 16 vCPUs (Intel Xeon).", "r²SCAN single point (26 atoms, 147 k-points, spin-polarised): 22 s on 16 vCPUs (Intel Xeon).", "Together these used 21 vCPU-minutes."]}}